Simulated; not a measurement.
{"formula": "KIn3Cl4", "space_group": "P2/c", "property": "electric field gradients and quadrupole couplings", "method": {"name": "r²SCAN+rVV10", "program": "dft", "known_error": "In our tests on 74 crystals, 83 quadrupole couplings of various elements lay typically 10% from the measured ones, and within 25% four times in five, though small ones can be far off."}, "notes": ["The gradients are for atoms at rest. Vzz is the tensor's principal value of largest size. A coupling is the size of eQVzz/h, for the isotope's tabulated quadrupole moment Q (Stone, IAEA, INDC(NDS)-0833, 2021). A site's number counts its element's sites in the structure's order.", "Spin–orbit coupling is left out, which can move the gradients at and beside In. In our tests it moved some heavy elements' by next to nothing, and Bi's in Bi₂Se₃ by over half.", "The remaining notes are on the crystal's structure and ground state.", "The gap of a halide in r²SCAN+rVV10 is typically 25 to 35% too narrow, by our tests."], "caution": "Some of these results are doubtful; see the notes after them.", "structure": {"cell": {"a": 7.966, "b": 8.074, "c": 7.465, "beta": 102.15}, "sites": [["K", "2e", 0, 0.1257, 0.25], ["In", "2e", 0, 0.6707, 0.25], ["In", "2f", 0.5, 0.384, 0.25], ["In", "2f", 0.5, 0.8266, 0.25], ["Cl", "4g", 0.1978, 0.4274, 0.4471], ["Cl", "4g", 0.2939, 0.0645, 0.0479]], "relaxed_in": "r²SCAN+rVV10", "starting_structure": "a calculated one from the Alexandria database"}, "values": {"sites": {"K": {"Vzz_1e21_V_per_m2": -1.18, "asymmetry": 0.69, "isotope": "39K", "quadrupole_coupling_size_MHz": 1.73, "highest_NQR_line_MHz": 0.929}, "In1": {"Vzz_1e21_V_per_m2": -9.23, "asymmetry": 0.76, "isotope": "115In", "quadrupole_coupling_size_MHz": 172, "highest_NQR_line_MHz": 27.3}, "In2": {"Vzz_1e21_V_per_m2": 3.15, "asymmetry": 0.19, "isotope": "115In", "quadrupole_coupling_size_MHz": 58.9, "highest_NQR_line_MHz": 9.78}, "In3": {"Vzz_1e21_V_per_m2": -9.18, "asymmetry": 0.88, "isotope": "115In", "quadrupole_coupling_size_MHz": 171, "highest_NQR_line_MHz": 26.7}, "Cl1": {"Vzz_1e21_V_per_m2": -3.15, "asymmetry": 0.87, "Vzz_axis": "at 85° to its shortest bond (to In)", "isotope": "35Cl", "quadrupole_coupling_size_MHz": 6.22, "highest_NQR_line_MHz": 3.48}, "Cl2": {"Vzz_1e21_V_per_m2": 3.77, "asymmetry": 0.49, "Vzz_axis": "towards a neighbouring In", "isotope": "35Cl", "quadrupole_coupling_size_MHz": 7.45, "highest_NQR_line_MHz": 3.87}}}, "ground_state": {"method": "r²SCAN+rVV10", "program": "dft", "energy_above_hull_meV_per_atom": 57, "magnetic_order": "none"}, "notes_on_the_results": {"notes": ["By Löwdin's projections, Cl1's p orbital along the axis of Vzz holds 1.89 electrons, and the two across it 1.79 each on average; Cl2's p orbital along the axis of Vzz holds 1.77 electrons, and the two across it 1.87 each on average. These counts move charge from anions to cations, so they compare only between sites with like neighbours, and to about 0.03 electron. In our tests an imbalance of under 0.2 electron followed the gradient poorly.", "Where the asymmetry is near 1, Vzz's sign and axis say little."]}, "run_times": {"this_property": ["r²SCAN+rVV10 single point with electric field gradients (16 atoms, 90 k-points): 19 s on 16 vCPUs (Intel Xeon).", "r²SCAN+rVV10 single point (16 atoms, 90 k-points): 23 s on 16 vCPUs (Intel Xeon).", "Together these used 11 vCPU-minutes."]}}